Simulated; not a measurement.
{"formula": "Li2SrSnO4", "space_group": "I-42m", "property": "orbital make-up of the electronic states", "method": {"name": "r²SCAN, with Löwdin's projections of the states", "program": "our DFT code", "known_error": "In our tests on 61 crystals, our DFT code and VASP agreed within 0.05 eV on a centre and 1 point on a share nine times in ten, but another choice of orbitals often changes a share by 10 to 60% of itself, and typically moves a centre by 0.1 eV, or by 0.3 for an early metal's d and 0.7 for a metal's p."}, "notes": ["Our DFT code projects the states on free atoms' orbitals, made orthogonal by Löwdin's method, and our own script averages over energy, so counts and shares are approximate.", "A shell's centre is the mean energy of the middle 80% of its filled states, over all its element's atoms, and its marks are the means around their 10% and 90% points. Its count includes its share of the bonds, so a formally empty shell has one too.", "What a shell has below the lowest energy that is counted, as in the 2s bands of N, O and F, is left out, so its count can be short.", "Energies are from the valence-band top, and states are counted down to −12 eV, or −17 for Sn 5s. A shell may have gaps between its marks, so its centre is a mean and needn't be a level. Weight in a distant band can pull a mark far out, and the centre too.", "The shares of the highest filled and the lowest empty state are means over any states that are degenerate with them. Those within 0.3 eV can differ, since a flatter band nearby can outweigh that state.", "The empty d shell of Sr is projected on for the shares, and not for the counts.", "The d shell of Sr is wide enough to take in part of the neighbours' states, so its weight in the filled states can be too high.", "These states are calculated without spin–orbit coupling, which would split Sn 5p.", "The remaining notes are on the crystal's structure and ground state.", "The gap in r²SCAN is typically 20 to 30% too narrow, by our tests."], "caution": "Some of these results are doubtful; see the notes after them.", "values": {"filled_shells": {"Sn 5s": {"electrons_per_atom": 0.7, "centre_eV": -5.06, "lower_mark_eV": -5.7, "upper_mark_eV": -4.3}, "Sn 5p": {"electrons_per_atom": 1.0, "centre_eV": -2.53, "lower_mark_eV": -3.2, "upper_mark_eV": -1.5}, "O 2p": {"electrons_per_atom": 5.2, "centre_eV": -1.19, "lower_mark_eV": -3.2, "upper_mark_eV": -0.2}}, "shares_within_0.3_eV_of_the_valence_band_top_percent": {"O 2p": 96, "Sr 4d": 1, "the rest": 3}, "shares_within_0.3_eV_of_the_conduction_band_bottom_percent": {"O 2p": 23, "Sn 5s": 17, "the rest": 59}, "shares_of_the_highest_filled_state_percent": {"O 2p": 97, "Sr 4d": 1, "the rest": 3}, "shares_of_the_lowest_empty_state_percent": {"O 2p": 20, "Sn 5s": 16, "the rest": 64}}, "structure": {"cell": {"a": 5.419, "c": 6.913}, "sites": [["Li", "4d", 0, 0.5, 0.25], ["Sr", "2a", 0, 0, 0], ["Sn", "2b", 0, 0, 0.5], ["O", "8i", 0.2095, 0.2095, 0.336]], "relaxed_in": "r²SCAN", "starting_structure": "a calculated one, made by putting other elements into a structure from the Materials Project or the Crystallography Open Database and relaxing it with the learned potential PET-OMat"}, "ground_state": {"method": "r²SCAN", "program": "our DFT code", "energy_above_hull_meV_per_atom": 48, "magnetic_order": "none"}, "notes_on_the_results": {"notes": ["The rest of the states lies in shells that aren't named, such as most elements' outer s, or in no orbital, as between the atoms. At the conduction-band bottom it is so large that the named shells are a poor description. Most metals' empty p shells aren't projected on, so their neighbours' counts and shares take in part of that weight."]}, "run_times": {"this_property": ["Our DFT code, r²SCAN single point with density of states, 2 runs (8 atoms, 7×7×7 k-mesh, 15×15×15 k-mesh for the density of states): 20 to 29 s each on 16 vCPUs (Intel Xeon).", "Of these, the runs added for the analysis of the shells (methods run: r²SCAN) used 5.3 vCPU-minutes.", "Of these, the runs added for the analysis of the band edges (methods run: r²SCAN) used 7.7 vCPU-minutes.", "A calculation may also rest on runs that weren't added for it."]}}